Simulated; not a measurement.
{"formula": "CuSnOS", "space_group": "P4/nmm", "property": "magnetic ground state among collinear orders", "method": {"name": "r²SCAN+rVV10", "program": "dft", "known_error": "On metals with no moment on V to Ni or in an f shell in our tests, it told rightly whether a magnet has a net moment or is an antiferromagnet in 4 of 7, gave moments to 7 of 18 that have no magnetic order, and made weak magnets' moments several times too large. Its competing phases and elements may have used one too. Put on one zero, their energies agreed within 0.13 meV per atom in nine of ten, but about one magnetic run in fifty ended in another state."}, "notes": ["The values leave out spin–orbit coupling."], "structure": {"origin_choice": 2, "cell": {"a": 3.526, "c": 12.693}, "sites": [["Cu", "2c", 0.25, 0.25, 0.4201], ["Sn", "2c", 0.25, 0.25, 0.902], ["O", "2a", 0.75, 0.25, 0], ["S", "2c", 0.25, 0.25, 0.6015]], "relaxed_in": "r²SCAN+rVV10", "starting_structure": "a calculated one from the Open Quantum Materials Database"}, "values": {"magnetic_order": "none", "kind_of_order_is_decided_in_this_method": true, "net_moment_μB_per_formula_unit": 0.0}, "ground_state": {"method": "r²SCAN+rVV10", "program": "dft", "energy_above_hull_meV_per_atom": 359}, "notes_on_the_results": {"notes": ["No lower state came from starting with parallel or opposed spins."]}}